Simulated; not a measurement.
{"formula": "Ag6ZnIn", "space_group": "P4/mmm", "property": "optical response and colour of a metal", "method": {"name": "r²SCAN", "program": "dft", "known_error": "In our tests on 21 metals, its reflectance near 633 nm missed the measured one by 4 percentage points in the median, but by 19 to 28 in copper, TiN and AuAl₂, and in an earlier test by 38 in VN."}, "notes": ["The spectrum is that of independent particles, without local fields or spin–orbit coupling. The free electrons' damping isn't calculated, but taken as 0.1 eV. The transitions between bands are smeared by 0.1 eV, and their lifetimes, which would smooth peaks and dips, are left out.", "A reflectance is a flat surface's at normal incidence, and the colour is that of its mirror reflection in daylight. They and ε are means over polarisations. The film is free-standing and has that mean ε, and the sunlight is AM1.5G. The sphere is far smaller than the wavelength, and a value for a range is a mean over photon energy.", "r²SCAN puts the filled d bands of Ag too high, so any transitions from them begin too low, in a true metal by some tenths of an eV.", "The lowest plasmon is taken as the first energy at which ε₁ rises through zero with an ε₂ under 2, or under 5 if that zero is sharp."], "values": {"unscreened_plasma_energy_of_free_electrons_eV": 7.87, "least_unscreened_plasma_energy_over_polarisations_eV": 7.71, "polarisation_of_plasmon_and_onset": "none, as they are those of the mean ε", "lowest_plasmon_eV": null, "interband_onset_eV": null, "reflectance_percent": {"450 nm": 78, "550 nm": 80, "633 nm": 84, "650 nm": 83}, "permittivity_at_633_nm": {"ε1": -20, "ε2": 9.3}, "interband_ε2": {"0.5 eV": 83, "0.75 eV": 30, "1 eV": 12, "1.25 eV": 6.7, "1.5 eV": 7.6, "2 eV": 7.6, "3 eV": 3.7, "5 eV": 3.5}, "plasmonic_quality_−ε1/ε2_at_633_nm": 2.2, "colour_CIELAB": {"L*": 92, "a*": -1, "b*": 3, "C*": 3}, "sunlight_absorbed_by_an_opaque_piece_percent": 15, "daylight_through_a_10_nm_film_percent": 35, "width_of_hyperbolic_range_eV": 0.0, "absorption_of_a_small_sphere_in_water_um2_per_um3": {"400 to 700 nm": 24, "700 to 1350 nm": 1.7}, "mean_interband_ε2_from_800_to_2500_nm": 22}, "structure": {"cell": {"a": 5.835, "c": 4.095}, "sites": [["Ag", "2e", 0, 0.5, 0.5], ["Ag", "4j", 0.2427, 0.2427, 0], ["Zn", "1b", 0, 0, 0.5], ["In", "1d", 0.5, 0.5, 0.5]], "relaxed_in": "r²SCAN", "starting_structure": "a calculated one from the Alexandria database"}, "ground_state": {"method": "r²SCAN", "program": "dft", "energy_above_hull_meV_per_atom": 18, "magnetic_order": "none"}, "notes_on_the_results": {"notes": ["The free electrons' plasma energy is 7.87 eV (7.7 across c and 8.2 along c). The mean ε₁ first rises through zero at 7.38 eV, but with an ε₂ of 2.2 that is too damped to count as a plasmon. With such a loss a zero counts only if its width is under a fifth of its energy, and this one's width is more than that energy. The mean ε has no plasmon up to 23 eV.", "Up to 8 eV, the mean ε₂ of the transitions between bands has local peaks of 12 at 1.8 eV and 5.3 at 3.3 eV. It is already over 1 at 0.3 eV, the lowest energy that is looked at, so no onset is given.", "Between 0.5 and 5 eV, a small sphere of it in water absorbs with its most prominent peak at 3.02 eV, where its cross-section for each volume is 74 μm² per μm³ and ε is −4.7 + 4.0i. By 5 eV that cross-section has risen further, to 116. The sphere's plasmon needs ε₁ near −3.5 and a small ε₂.", "The remaining notes are on the crystal's structure and ground state.", "The crystal's relaxation began in space group Amm2 with 8 atoms in the primitive cell, and ended within 0.03 Å of the higher symmetry of space group P4/mmm."]}, "run_times": {"this_property": ["r²SCAN single point with independent-particle optics (8 atoms, 448 k-points, 112-point k-mesh for the optics, 114 bands, k·p interpolation between the k-points): 87 s on 4 vCPUs (AMD EPYC)."]}}